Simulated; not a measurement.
{"formula": "LiPbAuSe2", "space_group": "P2/c", "property": "relaxed structure and formation energy", "method": {"name": "r²SCAN+rVV10", "program": "dft"}, "notes": ["A learned potential took the relaxation's first steps, and DFT finished it. No distortion of lower symmetry was looked for, except any that an order of spins or orbitals brings, so the crystal may be unstable against one.", "The values with spin–orbit coupling rest on a further run, with no atom moved. All the others leave it out. In our tests on four compounds of Pb, formation energies lay 0.12 eV per atom below measured enthalpies on average without the coupling, and 0.03 below with it.", "The hull is built from a list of measured and predicted phases of these elements, in the same method. Most of those were relaxed by a learned potential and then loosely by DFT, which in a few left the potential's cell as it was.", "In our tests the cohesive energies of 22 transition metals missed by 0.4 eV per atom on average, and a compound carries its elements' errors in proportion.", "Without spin–orbit coupling, which lowers free atoms of Tl, Pb, Bi and Po, the cohesive energy is too high.", "The formation energy is relative to bcc Li, fcc Pb, fcc Au and trigonal Se.", "Our list of phases has no other structure of this formula, so none was compared.", "Without spin–orbit coupling, the gap in r²SCAN+rVV10 of a compound of Pb, Bi or Po can be far wider than the real one, as it is in PbTe and Bi₂Te₃.", "With spin–orbit coupling a gap in r²SCAN+rVV10 is usually too narrow, so it needn't be nearer the real one than the gap without."], "caution": "Some of these results are doubtful; see the notes after them.", "values": {"formation_energy_eV_per_atom": -0.645, "energy_above_hull_meV_per_atom": 67, "cohesive_energy_eV_per_atom": 3.43, "band_gap_eV": 0.69, "gap_is_direct": false, "least_direct_gap_eV": 1.47, "density_g_per_cm3": 7.75, "volume_Å3_per_atom": 24.4, "magnetic_order": "none", "formation_energy_with_spin_orbit_eV_per_atom": -0.594, "band_gap_with_spin_orbit_eV": 0.48, "least_direct_gap_with_spin_orbit_eV": 1.23, "dimensions_of_bonding": 3, "is_polar": false, "nearest_neighbours_Å": {"Au–Se": 2.42, "Li–Se": 2.72, "Pb–Se": 2.97}, "neighbours": {"Li": "4 Se (2 at 2.72 and 2 at 2.81 Å) and 4 Au (2 at 2.95 and 2 at 3.06 Å)", "Pb": "6 Se (2 at 2.97, 2 at 3.08 and 2 at 3.27 Å) [PbSe₆ octahedron, uneven bonds, angles 74 to 105°]", "Au": "2 Se at 2.42 Å (180° apart) and 4 Li (2 at 2.95 and 2 at 3.06 Å)", "Se": "1 Au at 2.42 Å, 2 Li at 2.72 and 2.81 Å and 3 Pb (1 at 2.97, 1 at 3.08 and 1 at 3.27 Å)"}, "shortest_distances_of_other_pairs_Å": {"Au–Au": 3.71, "Pb–Au": 3.72, "Li–Li": 3.72, "Pb–Pb": 3.92, "Li–Pb": 3.98}, "lowest_mixture_of_other_formulas": [{"formula": "PbSe", "space_group": "Fm-3m", "share_of_atoms": 0.4, "formation_energy_eV_per_atom": -0.669, "structure_is_from": "the Materials Project"}, {"formula": "Li2Se", "space_group": "Fm-3m", "share_of_atoms": 0.3, "formation_energy_eV_per_atom": -1.42, "structure_is_from": "the Materials Project"}, {"formula": "AuSe", "space_group": "C2/m", "share_of_atoms": 0.2, "formation_energy_eV_per_atom": -0.088, "structure_is_from": "the Materials Project"}, {"formula": "Au", "share_of_atoms": 0.1}], "energy_above_that_mixture_meV_per_atom": 67}, "structure": {"cell": {"a": 7.103, "b": 4.722, "c": 7.427, "beta": 101.63}, "sites": [["Li", "2e", 0, 0.4854, 0.25], ["Pb", "2f", 0.5, 0.8655, 0.25], ["Au", "2a", 0, 0, 0], ["Se", "4g", 0.2688, 0.3233, 0.0385]], "relaxed_in": "r²SCAN+rVV10", "before_relaxation": {"source": "a calculated one from the Alexandria database", "space_group": "P2/c", "cell": {"a": 7.18, "b": 4.774, "c": 7.572, "beta": 101.42}, "sites": [["Li", "2e", 0, 0.4874, 0.25], ["Pb", "2f", 0.5, 0.8689, 0.25], ["Au", "2a", 0, 0, 0], ["Se", "4g", 0.2696, 0.3224, 0.0371]]}}, "notes_on_the_results": {"notes": ["With a gap as narrow as this crystal's, r²SCAN+rVV10 can put the wrong valley lowest, as it does in Ge.", "Through its 4 Se, Li shares edges with 2 Li and 2 Pb, and corners with 8 Pb. Through its 6 Se, Pb shares edges with 2 Li and 6 Pb, and corners with 8 Li. That count leaves out Au.", "No moments survive from a start with parallel spins.", "The band gap is indirect, from the zone-boundary point k = (0, 0.5, 0) to Γ. The least direct gap lies at Γ. Here k is in the reciprocal axes of the conventional cell."], "on_the_method": {"known_error": "On compounds with a large volume per atom in our tests, it missed measured formation enthalpies by 0.06 eV per atom and volumes by 1.7% on average. Its competing phases and elements may have used any of our builds. Put on one zero, their energies agreed within 0.13 meV per atom in nine of ten, but about one magnetic run in fifty ended in another state."}}, "run_times": {"relaxation_and_ground_state": ["The learned potential PET-MAD, first guess at the structure, which DFT may not use (10 atoms): 13 s on 4 vCPUs (AMD EPYC).", "r²SCAN+rVV10 single point, 3 runs (10 atoms): from 12 s (54 k-points) to 24 s (150 k-points) on 4 vCPUs (Intel Xeon), summing to 50 s.", "r²SCAN+rVV10 single point (10 atoms, 192 k-points): 13 s on 16 vCPUs (Intel Xeon).", "r²SCAN+rVV10 relaxation, 2 runs (10 atoms): 12 s (36 k-points, 7 steps) and 15 s (72 k-points, 2 steps) on 16 vCPUs (Intel Xeon).", "r²SCAN+rVV10 single point with band energies (10 atoms, 120 k-points, bands at 165 k-points): 11 s on 16 vCPUs (Intel Xeon).", "r²SCAN+rVV10 single point with band energies (10 atoms, 120 k-points, bands at 10 k-points): 20 s on 4 vCPUs (Intel Xeon).", "r²SCAN+rVV10+SOC single point with band energies, 2 runs (10 atoms, 54 k-points): 17 s (with a search for the band edges over many further k-points) and 24 s (bands at 14 k-points) on 16 vCPUs (Intel Xeon).", "Together these used 30 vCPU-minutes."]}}